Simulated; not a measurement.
{"formula": "MgAs4", "space_group": "P4_12_12", "property": "electronic permittivity and Born charges", "method": {"name": "HSE06 perturbation theory, with the ions held, on the structure from r²SCAN", "program": "dft", "known_error": "In our tests of HSE06 on 19 crystals without moments, the electronic permittivity was typically 2% from the measured one, and at worst 35% too low."}, "notes": ["Those differ slightly, which adds to the error of any difference between the runs, and can by itself fail a check.", "The structure's stability wasn't tested in HSE06.", "The remaining notes are on the crystal's structure and ground state.", "The gap in r²SCAN is typically 20 to 30% too narrow, by our tests."], "caution": "Some of these results are doubtful; see the notes after them.", "values": {"electronic_permittivity": null, "refractive_index": null, "principal_refractive_indices": null, "birefringence": null, "reflectance_below_the_gap": null, "electronic_polarisability_Å3_per_formula_unit": null, "electronic_permittivity_tensor": null, "born_charges_e": null}, "structure": {"cell": {"a": 5.435, "c": 15.895}, "sites": [["Mg", "4a", 0.1974, 0.1974, 0], ["As", "8b", 0.0205, 0.9007, 0.1251], ["As", "8b", 0.0692, 0.676, 0.7975]], "relaxed_in": "r²SCAN", "starting_structure": "a measured one from the Crystallography Open Database"}, "ground_state": {"method": "r²SCAN", "program": "dft", "energy_above_hull_meV_per_atom": 0, "magnetic_order": "none"}, "notes_on_the_results": {"notes": ["The numbers that follow are only as calculated, and are too unsure to count as results. The response to a field didn't converge with the k-points of our usual mesh, and no finer one was run.", "Electronic permittivity ε∞, with the ions held: 10.12 in the plane of a and b and 9.70 along c, with a mean of 9.98. Well below the gap and above the vibrations, the mean gives a refractive index of 3.159, and the birefringence is 0.067, with the lower index for a field along c.", "Born charges in e, as means over directions: Mg +2.33 (principal values +2.03, +2.45 and +2.50), As1 −1.21 (principal values −1.50, −1.16 and −0.98), As2 +0.05 (principal values −0.63, +0.32 and +0.46).", "Where the gap without exact exchange is narrow or closed, as it is here, HSE06's electronic permittivity can be far off."]}, "run_times": {"this_property": ["HSE06 single point (20 atoms, 16 k-points): 49 s on 16 vCPUs (AMD EPYC).", "HSE06 DFPT permittivity and Born charges with their ground state (20 atoms, 16 k-points): 17 min on 32 vCPUs (AMD EPYC).", "r²SCAN DFPT permittivity and Born charges with their ground state (20 atoms, 16 k-points): 2.2 min on 16 vCPUs (AMD EPYC).", "r²SCAN DFPT permittivity and Born charges with their ground state (20 atoms, 50 k-points, further k-points of its own for the field's response): 73 s on 16 vCPUs (AMD EPYC).", "Together these used 10 vCPU-hours."]}}